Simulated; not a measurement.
{"formula": "Ca2Pd3Ge", "space_group": "R-3m", "property": "core-level binding energy in X-ray photoemission", "of": {"line": "Ge 3d5/2"}, "method": {"name": "HSE06 without the valence electrons' spin–orbit coupling, with a core electron lifted to the Fermi level on one atom in a supercell of 48 atoms, and the valence electrons relaxed (ΔSCF)", "program": "dft", "known_error": "In our tests without moments, this calculation in HSE06 put 15 measured lines of elements past Ti too low by 0.4 to 2.8 eV, so only differences between one element's crystals should be set against measurements."}, "notes": ["The energies are the calculation's own, with no measured line to set their scale. In the supercell, the DFT code's search for a lower state of the electrons was off. Satellites, vibrations and surfaces are left out."], "values": {"binding_energy_from_the_fermi_level_eV": 28.71, "counted_from": "the Fermi level"}, "structure": {"cell": {"a": 5.614, "c": 12.318}, "sites": [["Ca", "6c", 0, 0, 0.3716], ["Pd", "9d", 0.5, 0, 0.5], ["Ge", "3a", 0, 0, 0]], "relaxed_in": "r²SCAN", "starting_structure": "a calculated one from the Materials Project"}, "ground_state": {"method": "r²SCAN", "program": "dft", "energy_above_hull_meV_per_atom": 0, "magnetic_order": "none"}, "notes_on_the_results": {"notes": ["The same calculation in plain r²SCAN gives 29.51 eV. Part of that difference is the core's own, and alike in all of the element's crystals."]}, "run_times": {"this_property": ["HSE06 single point (6 atoms, 6×6×6 k-mesh): 37 s on 16 vCPUs (AMD EPYC).", "HSE06 ΔSCF core-level binding energy from a ground state and a spin-polarised core-hole run (48 atoms, 3×3×3 k-mesh): 24 min on 32 vCPUs (AMD EPYC).", "r²SCAN single point (6 atoms, 6×6×6 k-mesh): 7 s on 4 vCPUs (AMD EPYC).", "r²SCAN ΔSCF core-level binding energy from a ground state and a spin-polarised core-hole run (48 atoms, 3×3×3 k-mesh): 72 s on 16 vCPUs (AMD EPYC).", "Together these used 13 vCPU-hours."]}}